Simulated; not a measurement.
{"formula": "Sr2Au2Ge", "space_group": "C2/m", "property": "plasma frequency and Fermi velocity", "method": {"name": "r²SCAN", "program": "The DFT code and BoltzTraP2 26.3.1", "known_error": "In our tests on 28 metals, its plasma frequencies missed the measured ones by 13% in the median and were mostly too high, most of all in the magnets Fe and FeSn, at 1.7 and 2.6 times the measured."}, "notes": ["BoltzTraP2 interpolated the bands from 614 irreducible k-points. The sums over the Fermi surface are at 300 K, without spin–orbit coupling. The plasma frequency is Drude's, unscreened. All electrons are taken to have one mean free path λ, which isn't calculated. Correlations that make electrons heavier are left out."], "values": {"plasma_frequency_eV": 2.35, "rms_fermi_velocity_1e5_m_per_s": 3.66, "resistivity_times_mean_free_path_1e-16_ohm_m2": 36.9, "lowest_plasma_frequency_eV": 1.17, "highest_plasma_frequency_eV": 3.2, "resistivity_times_mean_free_path_along_best_axis_1e-16_ohm_m2": 20.6, "resistivity_times_mean_free_path_along_worst_axis_1e-16_ohm_m2": 113}, "structure": {"cell": {"a": 11.586, "b": 4.428, "c": 11.834, "beta": 115.45}, "sites": [["Sr", "4i", 0.0968, 0, 0.3977], ["Sr", "4i", 0.3043, 0, 0.8661], ["Au", "4i", 0.0377, 0, 0.9043], ["Au", "4i", 0.3744, 0, 0.3817], ["Ge", "4i", 0.4325, 0, 0.1841]], "relaxed_in": "r²SCAN", "starting_structure": "a calculated one from the Alexandria database"}, "ground_state": {"method": "r²SCAN", "program": "dft", "energy_above_hull_meV_per_atom": 41, "magnetic_order": "none"}, "notes_on_the_results": {"notes": ["The plasma frequency is 3.20 eV along b, 2.23 at 7° from c and 1.17 at 7° from the normal to the bc plane, with a root mean square of 2.35. On their own k-mesh, these sums have 0.43 states per eV and atom at the Fermi level.", "The resistivity times λ is 20.6 × 10⁻¹⁶ Ω m² along b, 41.7 at 6° from c and 113 at 6° from the normal to the bc plane, with a harmonic mean of 36.9."]}, "run_times": {"this_property": ["r²SCAN single point with band energies, 5 runs (10 atoms, 200 k-points): from 15 s (bands at 82 k-points) to 37 s (bands at 614 k-points) on 16 vCPUs (AMD EPYC), summing to 2.2 min.", "BoltzTraP2, band interpolation and Boltzmann transport, 3 runs (10 atoms, 6 bands): from 4 s (82 irreducible k-points) to 6 s (257 irreducible k-points) on 4 vCPUs (Intel Xeon), summing to 14 s.", "Together these used 36 vCPU-minutes."]}}